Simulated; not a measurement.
{"formula": "MoPt2", "space_group": "Immm", "property": "Bader charges", "method": {"name": "r²SCAN, with Bader's analysis of the density", "program": "our DFT code", "known_error": "In our tests on over 100 crystals, our DFT code's and VASP's mean charges of an element differed by 0.01 e in the median, and by about 0.3 e at most, in perchlorates, where our DFT code's match a calculation with all the electrons."}, "notes": ["A Bader charge is not an oxidation state: in a salt it's usually smaller, and in an alloy it also counts how the atoms share the space.", "Our own script averages the atoms' charges, and gives any maximum of the density on a bond between two like atoms of a non-metal or metalloid to those atoms.", "Electrons between the atoms, as in an electride, count as an atom's unless the density has a maximum there.", "The values leave out spin–orbit coupling."], "structure": {"cell": {"a": 2.761, "b": 3.952, "c": 8.308}, "sites": [["Mo", "2a", 0, 0, 0], ["Pt", "4i", 0, 0, 0.3367]], "relaxed_in": "r²SCAN", "starting_structure": "a calculated one from the Materials Project"}, "values": {"mean_charges_e": {"Mo": 1.09, "Pt": -0.54}, "mean_basin_volumes_Å3": {"Mo": 12.6, "Pt": 16.4}}, "ground_state": {"method": "r²SCAN", "program": "our DFT code", "energy_above_hull_meV_per_atom": 0, "magnetic_order": "none"}, "run_times": {"this_property": ["Our DFT code, r²SCAN single point with Bader charges (3 atoms, 4,608 k-points): 21 s on 4 vCPUs (AMD EPYC)."]}}